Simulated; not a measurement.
{"formula": "Au4ZnIn", "space_group": "Imma", "property": "orbital make-up of the electronic states", "method": {"name": "r²SCAN, with Löwdin's projections of the states", "program": "our DFT code", "known_error": "In our tests on 61 crystals, our DFT code and VASP agreed within 0.05 eV on a centre and 1 point on a share nine times in ten, but another choice of orbitals often changes a share by 10 to 60% of itself, and typically moves a centre by 0.1 eV, or by 0.3 for an early metal's d and 0.7 for a metal's p."}, "notes": ["Our DFT code projects the states on free atoms' orbitals, made orthogonal by Löwdin's method, and our own script averages over energy, so counts and shares are approximate.", "A shell's centre is the mean energy of the middle 80% of its filled states, over all its element's atoms, and its marks are the means around their 10% and 90% points. Its count includes its share of the bonds, so a formally empty shell has one too.", "In our tests against measurement (in arXiv:1505.05245 and arXiv:2007.11150), r²SCAN put the d states of Zn and Cd 1.6 to 3.2 eV too high.", "Energies are from the Fermi level, and states are counted down to −12 eV, or −17 for Zn 3d, In 5s and In 5p. A shell may have gaps between its marks, so its centre is a mean and needn't be a level. Weight in a distant band can pull a mark far out, and the centre too.", "Densities of states are of both spins, and are converged to about 5%, except beside narrow peaks and in dips. Those at the Fermi level are averaged over about 0.1 eV, so beside a steep edge they take in its tail.", "These states are calculated without spin–orbit coupling, which would split Au 5d and In 5p."], "caution": "Some of these results are doubtful; see the notes after them.", "values": {"filled_shells": {"Au 5d": {"electrons_per_atom": 9.7, "centre_eV": -4.65, "lower_mark_eV": -6.4, "upper_mark_eV": -3.0}, "Zn 3d": {"electrons_per_atom": 10.0, "centre_eV": -7.61, "lower_mark_eV": -7.9, "upper_mark_eV": -6.5}, "In 5s": {"electrons_per_atom": 1.3, "centre_eV": -5.88, "lower_mark_eV": -9.3, "upper_mark_eV": -0.9}, "In 5p": {"electrons_per_atom": 2.3, "centre_eV": -4.18, "lower_mark_eV": -8.0, "upper_mark_eV": -0.7}}, "states_at_the_fermi_level_per_eV_per_atom": 0.29, "mean_states_per_eV_per_atom_in_ranges_from_the_fermi_level": {"−1.5 to 0 eV": 0.31, "−0.3 to 0 eV": 0.29, "0 to 0.3 eV": 0.28, "0 to 1.5 eV": 0.27}, "shares_at_the_fermi_level_percent": {"In 5p": 20, "Au 5d": 18, "In 5s": 7, "the rest": 55}, "states_at_the_fermi_level_per_eV_per_atom_of_its_element": {"Au 5d": 0.077, "Zn 3d": 0.006, "In 5s": 0.12, "In 5p": 0.34}}, "structure": {"cell": {"a": 4.638, "b": 17.213, "c": 5.437}, "sites": [["Au", "8h", 0, 0.0778, 0.4205], ["Au", "8h", 0, 0.1603, 0.9159], ["Zn", "4a", 0, 0, 0], ["In", "4e", 0, 0.25, 0.4429]], "relaxed_in": "r²SCAN", "starting_structure": "a calculated one from the Alexandria database"}, "ground_state": {"method": "r²SCAN", "program": "our DFT code", "energy_above_hull_meV_per_atom": 45, "magnetic_order": "none"}, "notes_on_the_results": {"notes": ["Within 1.5 eV of the Fermi level the density of states, per eV and atom and averaged over about 0.1 eV, is highest (0.32) at −0.65 eV. Within 1.5 eV of the Fermi level it is lowest (0.22) at the upper end of that range.", "The rest of the states lies in shells that aren't named, such as most elements' outer s, or in no orbital, as between the atoms. At the Fermi level it is so large that the named shells are a poor description. Most metals' empty p shells aren't projected on, so their neighbours' counts and shares take in part of that weight."]}, "run_times": {"this_property": ["Our DFT code, r²SCAN single point with density of states (12 atoms, 8×8×8 k-mesh, 15×15×15 k-mesh for the density of states): 1.8 min on 16 vCPUs (Intel Xeon)."]}}